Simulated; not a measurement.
{"formula": "Zr5C4O", "space_group": "R-3m", "property": "surface energy and work function", "of": {"face": "(0 0 0 1)", "terminations": ["Zr, with C at 1.17 Å beneath it as cut", "O, with Zr at 1.45 Å beneath it as cut"]}, "method": {"name": "r²SCAN on a slab", "program": "dft", "known_error": "In our r²SCAN tests, work functions were 0.2 eV too low on average and up to 0.7 (37 faces of 16 crystals), and five elements' mean surface energies within 21% of measurement; compounds' are untested."}, "notes": ["The surface stress is rough: in our test on one face of a metal, it went from 0.8 to 1.9 N/m with the mesh and the thickness.", "The cut breaks 31.3 Zr–O (2.40 Å) bonds per nm², for the two new faces together.", "The slab's two sides differ, so its energy and stress are their means, and any pair of numbers is in the order of the terminations.", "The slab is bare and stoichiometric. A learned potential (PET-OMat) chose its cut and starting positions, from which r²SCAN relaxed it, with its middle held. A reconstruction may have been missed, and no other thickness was tried."], "structure": {"cell": {"a": 3.325, "c": 40.561}, "sites": [["Zr", "3a", 0, 0, 0], ["Zr", "6c", 0, 0, 0.2023], ["Zr", "6c", 0, 0, 0.3993], ["C", "6c", 0, 0, 0.1021], ["C", "6c", 0, 0, 0.2996], ["O", "3b", 0, 0, 0.5]], "relaxed_in": "r²SCAN", "starting_structure": "a calculated one, made by putting other elements into a structure from the Materials Project or the Crystallography Open Database and relaxing it with the learned potential PET-OMat", "slab": {"atoms": 10, "thickness_A": 13.5, "surface_cell": {"a": 3.33, "b": 3.32, "gamma": 120.0}}}, "values": {"mean_surface_energy_J_per_m2": 1.58, "work_function_eV": [4.6, 5.48], "mean_tensile_surface_stress_averaged_over_directions_N_per_m": -0.2, "outer_atoms_move_out_from_slab_middle_A": [{"Zr": -0.01}, {"O": -0.41}]}, "ground_state": {"method": "r²SCAN", "program": "dft", "energy_above_hull_meV_per_atom": 49, "magnetic_order": "none"}, "notes_on_the_results": {"notes": ["Another cut of this face gives 1.27 J/m².", "The remaining notes are on the crystal's structure and ground state.", "Another structure of this formula, one from Alexandria in space group Immm, lies 36 meV per atom below the crystal."]}, "run_times": {"this_property": ["The learned potential PET-OMat, first guess at the structure, which DFT may not use (10 atoms): 14 s on 4 vCPUs (AMD EPYC).", "The learned potential PET-OMat, screening and relaxations of candidate slabs, 3 runs (at most 112 atoms): from 29 s (1 face) to 1.7 min (14 faces) on 16 vCPUs, summing to 3.3 min.", "r²SCAN relaxation in a fixed cell, 2 runs (cell with vacuum, 5 steps): 15 s (10 atoms, 121 k-points) and 41 s (20 atoms, 77 k-points) on 4 vCPUs (Intel Xeon 6975P-C).", "r²SCAN single point, 4 runs: from 22 s (10 atoms, 289 k-points, cell with vacuum) to 5.2 min (20 atoms, 850 k-points) on 4 vCPUs (Intel Xeon), summing to 7.8 min.", "r²SCAN relaxation in a fixed cell, 3 runs (cell with vacuum): from 69 s (40 atoms, 33 k-points, 7 steps) to 4.2 min (80 atoms, 18 k-points, 7 steps) on 16 vCPUs, summing to 6.6 min.", "r²SCAN single point, 6 runs: from 35 s (10 atoms, 1,564 k-points) to 1.7 min (80 atoms, 36 k-points, cell with vacuum) on 16 vCPUs, summing to 7.2 min.", "Together these used 5.2 vCPU-hours.", "These runs were for 5 cuts of its faces together."]}}